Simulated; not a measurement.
{"material": "NbRh on Si(111)", "family": "metallic compounds on silicon and germanium", "design": {"semiconductor": "Si", "face": "(111)", "contact": "NbRh"}, "name": "NbRh on Si(111)", "semiconductor": "Si", "semiconductor_face": "(111)", "contact": "NbRh", "contact_structure": "relaxed from COD 2310202", "contact_space_group": "P4/mmm", "spin": "none, so any magnetic order is left out", "terminating_element": null, "segregated_element": null, "method": "Periodic cells of alternating semiconductor and contact, each with two interfaces and its own orientation of the contact, which takes the strain. The learned potential PET-MAD chose each cell's endings and arrangement. Our DFT code then relaxed all but the semiconductor's middle in r²SCAN (PAW, 480 eV). A barrier joins r²SCAN's Fermi level to the bulk's HSE06 band edges through the electrostatic potential in that middle, with spin–orbit coupling in the valence edge. It and the interface energy are means of the cell's two interfaces. The interface energy is against the bulk semiconductor and the strained contact, whose strain energy is the learned potential's, at the chemical potentials given, which are in the middle of any range that is left free, and against the pure element for any added atoms. That with no reservoir has each cell at the potentials that favour it least, of those that the two crystals allow. A relaxation has settled once its forces are under 0.12 eV/Å and the next step promises under 0.03 eV, or once they are under 0.35 eV/Å and two steps have gained under 0.03 eV.", "check_against_measurements": {"summary": "This method failed its comparison with measurements on such contacts. Against published barriers of 12 compound contacts on Si and Ge, half of them sputtered nitrides and most with one reading, it was 0.30 eV off (root mean square). The difference between two contacts was 0.36 eV off, which is worse than the 0.26 eV of predicting none, and had the right sign in only 7 of 18 pairs that differ by 0.2 eV or more. Three of the nitrides, including the worst miss, had an amorphous layer at the interface, which the calculation lacks, but it fails without them too. SiGe and interface energies are unchecked. So these values are this method's, and aren't known to be a real contact's.", "properties": {}}, "notes": ["every interface is clean and at 0 K; the search lets the outer 3 to 4 Å of each crystal mix, which for a reactive metal can take up most or all of the contact, as that may be only 11 Å thick", "the search is short and can miss the lowest arrangement, and the barriers have no image lowering or band bending", "the k-mesh is shifted to leave out the zone's centre, so states at a band's very edge aren't sampled; a negative barrier means that the Fermi level lies in the band, and its size is rough", "VASP supplied the band edges' small steps from the k-mesh to the true extrema, and the spin–orbit shift"], "caution": "Some of these results are doubtful; see the notes after them.", "electron_barrier_eV": 0.52, "hole_barrier_eV": 0.6, "hse06_band_gap_eV": 1.12, "interface_energy_J_per_m2": -0.55, "interface_energy_with_no_reservoir_J_per_m2": -0.04, "values_are": "means over the cells", "cells_without_a_result": 0, "barrier_standard_error_eV": 0.08, "barrier_standard_error_is": "from the 0.14 eV by which such a contact's cells usually scatter", "chemical_potentials_against_the_elements_eV": {"Si": 0.0, "Nb": -0.45, "Rh": -0.45}, "cells": [{"contact_face": "(001)", "contact_strains_percent": [-0.8, -4.5], "area_angstrom2": 76.9, "formula": "Nb30Rh44Si91", "electron_barrier_eV": 0.54, "hole_barrier_eV": 0.58, "interface_energy_J_per_m2": -0.7, "rough_electron_barriers_at_the_semiconductors_upper_and_lower_faces_from_the_field_in_its_middle_eV": [0.6, 0.47], "depth_of_the_deepest_atom_whose_bonding_differs_from_the_bulks_angstrom": 6.3, "k_mesh": [4, 4, 1], "largest_force_eV_per_angstrom": 0.068, "relaxation_settled": true, "thickest_mixed_layer_angstrom": 1.6, "contact_atoms": 74, "contact_atoms_over_3.6_angstrom_from_the_semiconductors": 36, "structure_from_the_learned_potential": {"lattice_angstrom": [[-7.693, 0.0, 0.0], [1.923, -9.993, 0.0], [1.919, 1.534, 36.696]], "species": ["Nb", "Nb", "Nb", "Nb", "Nb", "Nb", "Nb", "Nb", "Nb", "Nb", "Rh", "Rh", "Rh", "Rh", "Rh", "Rh", "Rh", "Rh", "Rh", "Rh", "Si", "Si", "Si", "Si", "Si", "Si", "Si", "Si", "Si", "Si", "Rh", "Rh", "Si", "Si", "Si", "Si", "Si", "Si", "Si", "Si", "Si", "Si", "Si", "Si", "Si", "Si", "Si", "Si", "Si", "Si", "Si", "Si", "Si", "Si", "Si", "Si", "Si", "Si", "Si", "Si", "Si", "Si", "Si", "Si", "Si", "Si", "Si", "Si", "Si", "Si", "Si", "Si", "Si", "Si", "Si", "Si", "Si", "Si", "Si", "Si", "Si", "Si", "Si", "Si", "Si", "Si", "Si", "Si", "Si", "Si", "Si", "Si", "Si", "Si", "Si", "Si", "Si", "Si", "Si", "Si", "Si", "Si", "Si", "Si", "Rh", "Rh", "Si", "Si", "Si", "Si", "Si", "Si", "Si", "Si", "Si", "Rh", "Rh", "Rh", "Rh", "Rh", "Rh", "Rh", "Rh", "Rh", "Rh", "Nb", "Nb", "Nb", "Nb", "Nb", "Nb", "Nb", "Nb", "Nb", "Nb", "Rh", "Rh", "Rh", "Rh", "Rh", "Rh", "Rh", "Rh", "Rh", "Rh", "Nb", "Nb", "Nb", "Nb", "Nb", "Nb", "Nb", "Nb", "Nb", "Nb", "Rh", "Rh", "Rh", "Rh", "Rh", "Rh", "Rh", "Rh", "Rh", "Rh"], "cartesian_positions_angstrom": [[-1.911, -0.444, -14.557], [-5.835, -0.442, -14.513], [-1.94, -8.354, -14.492], [-3.879, -2.55, -14.515], [-5.799, -8.366, -14.452], [-0.021, -2.522, -14.465], [-1.908, -4.507, -14.425], [-5.831, -4.514, -14.414], [-3.882, -6.412, -14.41], [-0.008, -6.415, -14.368], [-3.855, -0.462, -12.607], [-0.076, -0.442, -12.434], [-0.011, -8.431, -12.346], [-3.854, -8.433, -12.371], [-5.808, -2.476, -12.359], [-1.938, -2.469, -12.394], [-3.871, -4.449, -12.321], [-1.954, -6.419, -12.121], [-0.014, -4.484, -12.105], [-5.767, -6.436, -12.055], [-5.813, -0.531, -11.098], [-1.9, -8.55, -11.009], [-2.102, -0.505, -10.91], [-5.742, -8.496, -10.905], [-0.055, -2.375, -10.952], [-3.855, -2.365, -10.962], [-2.041, -4.366, -10.805], [-5.688, -4.367, -10.791], [-0.029, -6.55, -10.698], [-3.835, -6.51, -10.658], [-0.243, -0.351, -9.521], [-3.613, -8.894, -9.506], [-3.838, -0.282, -8.348], [-2.046, -3.827, -8.491], [0.027, -6.949, -8.315], [-5.648, -3.776, -8.494], [-3.837, -6.832, -8.273], [-0.018, -2.706, -8.605], [0.063, -9.242, -7.545], [-3.834, -2.507, -7.59], [-5.786, -5.834, -7.435], [-1.882, -5.871, -7.418], [-3.882, -9.482, -7.293], [0.003, -0.873, -7.154], [0.0, -2.221, -5.104], [0.0, -8.883, -5.104], [-3.846, -2.221, -5.104], [-3.846, -8.883, -5.104], [-5.77, -5.552, -5.104], [-1.923, -5.552, -5.104], [-5.77, -1.11, -4.318], [-5.77, -7.773, -4.318], [-1.923, -1.11, -4.318], [-1.923, -7.773, -4.318], [-3.846, -4.442, -4.318], [0.0, -4.442, -4.318], [-5.77, -1.11, -1.963], [-5.77, -7.773, -1.963], [-1.923, -1.11, -1.963], [-1.923, -7.773, -1.963], [-3.846, -4.442, -1.963], [0.0, -4.442, -1.963], [-3.846, 0.0, -1.178], [-3.846, -6.662, -1.178], [0.0, 0.0, -1.178], [0.0, -6.662, -1.178], [-1.923, -3.331, -1.178], [-5.77, -3.331, -1.178], [-3.846, 0.0, 1.178], [-3.846, -6.662, 1.178], [0.0, 0.0, 1.178], [0.0, -6.662, 1.178], [-1.923, -3.331, 1.178], [-5.77, -3.331, 1.178], [0.0, -8.883, 1.963], [-1.923, -5.552, 1.963], [-3.846, -8.883, 1.963], [-5.77, -5.552, 1.963], [0.0, -2.221, 1.963], [-3.846, -2.221, 1.963], [0.0, -8.883, 4.318], [-1.923, -5.552, 4.318], [-3.846, -8.883, 4.318], [-5.77, -5.552, 4.318], [0.0, -2.221, 4.318], [-3.846, -2.221, 4.318], [-5.77, -7.773, 5.104], [0.0, -4.442, 5.104], [-1.923, -7.773, 5.104], [-3.846, -4.442, 5.104], [-5.77, -1.11, 5.104], [-1.923, -1.11, 5.104], [-3.816, -4.305, 7.318], [-5.783, -7.775, 7.434], [-1.889, -7.714, 7.437], [0.065, -4.438, 7.5], [-5.731, -1.017, 7.53], [-3.86, -6.731, 8.236], [0.034, -6.664, 8.277], [-1.88, -3.503, 8.404], [-5.779, -3.246, 8.405], [-1.98, -9.828, 8.448], [-5.695, -9.888, 8.465], [-1.929, -1.13, 8.378], [-3.965, -4.571, 9.55], [-5.91, -1.385, 10.038], [0.002, -6.901, 10.621], [-3.881, -6.942, 10.636], [-2.077, -9.103, 10.746], [-5.652, -9.144, 10.757], [-1.941, -4.74, 10.777], [0.084, -2.791, 10.934], [-1.96, -1.01, 10.845], [-5.76, -4.881, 10.992], [-4.059, -2.752, 11.006], [-1.942, -6.928, 11.963], [-0.022, -8.918, 11.984], [-5.788, -6.972, 12.056], [-0.044, -4.912, 12.121], [-3.865, -8.926, 12.254], [-3.826, -4.933, 12.317], [-1.947, -2.903, 12.321], [-3.91, -0.889, 12.349], [0.003, -0.902, 12.378], [-5.82, -2.912, 12.544], [-0.03, -6.927, 14.26], [-3.856, -6.959, 14.302], [-1.891, -8.829, 14.315], [-1.959, -0.842, 14.334], [-5.852, -8.852, 14.347], [-1.926, -5.02, 14.35], [-5.808, -5.0, 14.356], [-5.791, -0.823, 14.435], [-3.818, -2.959, 14.444], [-0.086, -2.951, 14.455], [-5.792, -2.922, 16.3], [-3.866, -8.893, 16.325], [-0.034, -0.904, 16.323], [-1.948, -2.919, 16.335], [-3.868, -4.938, 16.318], [-5.799, -6.921, 16.322], [-0.027, -8.898, 16.339], [-3.861, -0.901, 16.319], [-0.023, -4.938, 16.335], [-1.938, -6.919, 16.339], [-0.02, -2.918, 18.299], [-5.801, -8.914, 18.297], [-1.952, -0.921, 18.303], [-3.88, -2.918, 18.297], [-5.795, -4.917, 18.286], [-0.024, -6.915, 18.309], [-1.943, -8.913, 18.3], [-5.795, -0.917, 18.284], [-1.95, -4.916, 18.302], [-3.874, -6.918, 18.291], [-5.791, -2.932, 20.261], [-3.866, -8.908, 20.257], [-0.016, -0.937, 20.265], [-1.949, -2.931, 20.272], [-3.875, -4.908, 20.26], [-5.788, -6.888, 20.27], [-0.028, -8.911, 20.295], [-3.878, -0.933, 20.27], [-0.018, -4.903, 20.271], [-1.949, -6.896, 20.276]]}, "structure_relaxed_in_r2scan": {"lattice_angstrom": [[-7.693, 0.0, 0.0], [1.923, -9.993, 0.0], [1.929, 1.538, 36.666]], "species": ["Nb", "Nb", "Nb", "Nb", "Nb", "Nb", "Nb", "Nb", "Nb", "Nb", "Rh", "Rh", "Rh", "Rh", "Rh", "Rh", "Rh", "Rh", "Rh", "Rh", "Si", "Si", "Si", "Si", "Si", "Si", "Si", "Si", "Si", "Si", "Rh", "Rh", "Si", "Si", "Si", "Si", "Si", "Si", "Si", "Si", "Si", "Si", "Si", "Si", "Si", "Si", "Si", "Si", "Si", "Si", "Si", "Si", "Si", "Si", "Si", "Si", "Si", "Si", "Si", "Si", "Si", "Si", "Si", "Si", "Si", "Si", "Si", "Si", "Si", "Si", "Si", "Si", "Si", "Si", "Si", "Si", "Si", "Si", "Si", "Si", "Si", "Si", "Si", "Si", "Si", "Si", "Si", "Si", "Si", "Si", "Si", "Si", "Si", "Si", "Si", "Si", "Si", "Si", "Si", "Si", "Si", "Si", "Si", "Si", "Rh", "Rh", "Si", "Si", "Si", "Si", "Si", "Si", "Si", "Si", "Si", "Rh", "Rh", "Rh", "Rh", "Rh", "Rh", "Rh", "Rh", "Rh", "Rh", "Nb", "Nb", "Nb", "Nb", "Nb", "Nb", "Nb", "Nb", "Nb", "Nb", "Rh", "Rh", "Rh", "Rh", "Rh", "Rh", "Rh", "Rh", "Rh", "Rh", "Nb", "Nb", "Nb", "Nb", "Nb", "Nb", "Nb", "Nb", "Nb", "Nb", "Rh", "Rh", "Rh", "Rh", "Rh", "Rh", "Rh", "Rh", "Rh", "Rh"], "cartesian_positions_angstrom": [[-1.908, -0.423, -14.505], [-5.855, -0.447, -14.462], [-1.955, -8.389, -14.477], [-3.884, -2.528, -14.505], [-5.798, -8.394, -14.411], [-0.032, -2.495, -14.432], [-1.917, -4.492, -14.387], [-5.838, -4.512, -14.385], [-3.892, -6.45, -14.384], [-0.014, -6.449, -14.347], [-3.867, -0.465, -12.587], [-0.076, -0.449, -12.377], [-0.025, -8.454, -12.3], [-3.852, -8.447, -12.327], [-5.815, -2.477, -12.35], [-1.958, -2.456, -12.347], [-3.88, -4.45, -12.327], [-1.963, -6.428, -12.133], [-0.027, -4.484, -12.075], [-5.774, -6.442, -12.046], [-5.8, -0.562, -11.043], [-1.896, -8.538, -10.973], [-2.16, -0.493, -10.831], [-5.751, -8.49, -10.878], [-0.059, -2.394, -10.936], [-3.88, -2.374, -10.98], [-2.053, -4.389, -10.801], [-5.699, -4.378, -10.793], [-0.04, -6.545, -10.699], [-3.841, -6.5, -10.656], [-0.237, -0.382, -9.535], [-3.618, -8.886, -9.487], [-3.725, -0.286, -8.486], [-2.047, -3.83, -8.49], [0.032, -6.951, -8.314], [-5.639, -3.764, -8.499], [-3.841, -6.826, -8.29], [-0.014, -2.71, -8.567], [0.082, -9.233, -7.506], [-3.83, -2.468, -7.59], [-5.777, -5.825, -7.437], [-1.888, -5.878, -7.418], [-3.804, -9.567, -7.286], [0.022, -0.868, -7.138], [0.0, -2.221, -5.104], [0.0, -8.883, -5.104], [-3.846, -2.221, -5.104], [-3.846, -8.883, -5.104], [-5.77, -5.552, -5.104], [-1.923, -5.552, -5.104], [-5.77, -1.11, -4.318], [-5.77, -7.773, -4.318], [-1.923, -1.11, -4.318], [-1.923, -7.773, -4.318], [-3.846, -4.442, -4.318], [0.0, -4.442, -4.318], [-5.77, -1.11, -1.963], [-5.77, -7.773, -1.963], [-1.923, -1.11, -1.963], [-1.923, -7.773, -1.963], [-3.846, -4.442, -1.963], [0.0, -4.442, -1.963], [-3.846, 0.0, -1.178], [-3.846, -6.662, -1.178], [0.0, 0.0, -1.178], [0.0, -6.662, -1.178], [-1.923, -3.331, -1.178], [-5.77, -3.331, -1.178], [-3.846, 0.0, 1.178], [-3.846, -6.662, 1.178], [0.0, 0.0, 1.178], [0.0, -6.662, 1.178], [-1.923, -3.331, 1.178], [-5.77, -3.331, 1.178], [0.0, -8.883, 1.963], [-1.923, -5.552, 1.963], [-3.846, -8.883, 1.963], [-5.77, -5.552, 1.963], [0.0, -2.221, 1.963], [-3.846, -2.221, 1.963], [0.0, -8.883, 4.318], [-1.923, -5.552, 4.318], [-3.846, -8.883, 4.318], [-5.77, -5.552, 4.318], [0.0, -2.221, 4.318], [-3.846, -2.221, 4.318], [-5.77, -7.773, 5.104], [0.0, -4.442, 5.104], [-1.923, -7.773, 5.104], [-3.846, -4.442, 5.104], [-5.77, -1.11, 5.104], [-1.923, -1.11, 5.104], [-3.84, -4.278, 7.314], [-5.767, -7.772, 7.444], [-1.88, -7.689, 7.434], [0.071, -4.424, 7.503], [-5.701, -1.015, 7.543], [-3.847, -6.718, 8.265], [0.043, -6.652, 8.297], [-1.894, -3.467, 8.352], [-5.754, -3.244, 8.381], [-1.956, -9.787, 8.44], [-5.684, -9.88, 8.491], [-1.924, -1.106, 8.486], [-3.913, -4.568, 9.559], [-6.0, -1.448, 10.031], [-0.008, -6.922, 10.65], [-3.873, -6.95, 10.662], [-2.074, -9.092, 10.759], [-5.654, -9.117, 10.781], [-1.936, -4.763, 10.795], [0.033, -2.807, 10.943], [-1.953, -1.031, 10.902], [-5.749, -4.898, 10.972], [-4.054, -2.711, 10.944], [-1.942, -6.933, 12.013], [-0.026, -8.936, 12.012], [-5.784, -6.978, 12.089], [-0.033, -4.915, 12.104], [-3.859, -8.923, 12.281], [-3.835, -4.929, 12.313], [-1.955, -2.924, 12.362], [-3.908, -0.91, 12.346], [0.009, -0.916, 12.369], [-5.811, -2.897, 12.475], [-0.015, -6.909, 14.259], [-3.872, -6.941, 14.29], [-1.898, -8.846, 14.333], [-1.963, -0.877, 14.312], [-5.841, -8.887, 14.354], [-1.93, -4.994, 14.353], [-5.803, -4.964, 14.324], [-5.782, -0.852, 14.406], [-3.845, -2.968, 14.447], [-0.054, -2.95, 14.447], [-5.793, -2.928, 16.312], [-3.867, -8.896, 16.295], [-0.036, -0.911, 16.305], [-1.947, -2.924, 16.326], [-3.872, -4.941, 16.311], [-5.804, -6.923, 16.297], [-0.032, -8.904, 16.301], [-3.858, -0.908, 16.308], [-0.023, -4.942, 16.325], [-1.938, -6.919, 16.305], [-0.017, -2.894, 18.316], [-5.812, -8.942, 18.273], [-1.951, -0.926, 18.326], [-3.864, -2.899, 18.309], [-5.797, -4.902, 18.295], [-0.032, -6.93, 18.316], [-1.948, -8.934, 18.283], [-5.792, -0.924, 18.28], [-1.939, -4.902, 18.312], [-3.877, -6.929, 18.267], [-5.794, -2.932, 20.293], [-3.87, -8.908, 20.259], [-0.016, -0.932, 20.293], [-1.949, -2.94, 20.305], [-3.879, -4.917, 20.277], [-5.791, -6.891, 20.272], [-0.03, -8.912, 20.285], [-3.886, -0.933, 20.294], [-0.016, -4.906, 20.301], [-1.954, -6.898, 20.282]]}}, {"contact_face": "(001)", "contact_strains_percent": [5.2, -4.5], "area_angstrom2": 89.7, "formula": "Nb33Rh46Si102", "electron_barrier_eV": 0.52, "hole_barrier_eV": 0.6, "interface_energy_J_per_m2": -0.44, "depth_of_the_deepest_atom_whose_bonding_differs_from_the_bulks_angstrom": 4.1, "k_mesh": [4, 2, 1], "largest_force_eV_per_angstrom": 0.036, "relaxation_settled": true, "thickest_mixed_layer_angstrom": 3.2, "contact_atoms": 79, "contact_atoms_over_3.6_angstrom_from_the_semiconductors": 35, "structure_from_the_learned_potential": {"lattice_angstrom": [[0.0, 6.662, 0.0], [-13.463, -3.331, 0.0], [1.073, 2.713, 34.985]], "species": ["Nb", "Nb", "Nb", "Nb", "Nb", "Nb", "Nb", "Nb", "Nb", "Nb", "Nb", "Si", "Si", "Rh", "Rh", "Rh", "Rh", "Rh", "Rh", "Rh", "Rh", "Rh", "Si", "Rh", "Si", "Si", "Si", "Si", "Si", "Si", "Si", "Si", "Rh", "Si", "Rh", "Rh", "Si", "Si", "Si", "Si", "Si", "Si", "Si", "Si", "Si", "Si", "Si", "Si", "Si", "Si", "Si", "Si", "Si", "Si", "Si", "Si", "Si", "Si", "Si", "Si", "Si", "Si", "Si", "Si", "Si", "Si", "Si", "Si", "Si", "Si", "Si", "Si", "Si", "Si", "Si", "Si", "Si", "Si", "Si", "Si", "Si", "Si", "Si", "Si", "Si", "Si", "Si", "Si", "Si", "Si", "Si", "Si", "Si", "Si", "Si", "Si", "Si", "Si", "Si", "Si", "Si", "Si", "Si", "Si", "Si", "Si", "Si", "Si", "Si", "Si", "Si", "Si", "Si", "Si", "Si", "Si", "Si", "Si", "Rh", "Si", "Si", "Rh", "Rh", "Si", "Rh", "Si", "Rh", "Si", "Si", "Rh", "Rh", "Rh", "Rh", "Rh", "Rh", "Si", "Si", "Nb", "Nb", "Nb", "Nb", "Nb", "Nb", "Nb", "Nb", "Nb", "Nb", "Nb", "Rh", "Rh", "Rh", "Rh", "Rh", "Rh", "Rh", "Rh", "Rh", "Rh", "Rh", "Nb", "Nb", "Nb", "Nb", "Nb", "Nb", "Nb", "Nb", "Nb", "Nb", "Nb", "Rh", "Rh", "Rh", "Rh", "Rh", "Rh", "Rh", "Rh", "Rh", "Rh", "Rh"], "cartesian_positions_angstrom": [[-7.739, -1.501, -14.779], [-2.765, 0.643, -14.463], [-1.469, 4.506, -14.439], [-4.124, 3.328, -14.464], [-10.316, 3.892, -14.465], [-5.182, -0.472, -14.486], [-6.589, 2.206, -14.458], [-0.236, 1.793, -14.291], [-12.531, 2.463, -14.255], [-9.087, 1.216, -14.302], [-11.408, -0.144, -14.212], [-8.335, 3.618, -12.824], [-7.091, 0.003, -12.726], [-3.267, 5.17, -12.634], [-6.027, 4.354, -12.577], [-2.319, 2.504, -12.419], [-0.954, -0.038, -12.358], [-9.467, -0.938, -12.372], [-13.365, 0.762, -12.079], [-11.701, -2.435, -12.041], [-5.15, 1.638, -12.132], [-10.68, 1.631, -11.961], [-3.157, 0.527, -11.461], [-7.902, 1.836, -11.483], [-0.181, 1.895, -11.328], [-4.171, 3.56, -11.186], [-11.519, -0.326, -10.878], [-5.272, -0.496, -10.93], [-12.673, 2.568, -10.719], [-9.7, 3.641, -10.715], [-1.643, 3.87, -10.573], [-6.533, 3.355, -10.387], [-7.453, -0.987, -10.476], [-9.31, 0.483, -10.256], [-3.295, 5.368, -9.838], [-1.746, 1.341, -9.714], [-13.39, 3.254, -8.485], [-11.544, -0.097, -8.405], [-9.669, 3.342, -8.322], [-1.909, 3.387, -8.242], [-7.668, -0.09, -8.297], [-5.88, 3.311, -8.15], [-3.879, 0.116, -8.074], [-9.637, 1.08, -7.57], [-3.915, 4.435, -7.504], [-13.415, 1.103, -7.487], [-11.574, -2.255, -7.484], [-7.789, 4.421, -7.412], [-5.857, 1.114, -7.432], [-1.886, 1.055, -7.396], [-7.693, 4.442, -5.104], [-3.846, 4.442, -5.104], [-5.77, 1.11, -5.104], [0.0, 4.442, -5.104], [-1.923, 1.11, -5.104], [-9.616, 1.11, -5.104], [-11.539, -2.221, -5.104], [-5.77, -1.11, -4.318], [-1.923, 5.552, -4.318], [-3.846, 2.221, -4.318], [-11.539, 2.221, -4.318], [0.0, 2.221, -4.318], [-7.693, 2.221, -4.318], [-9.616, -1.11, -4.318], [-5.77, -1.11, -1.963], [-1.923, 5.552, -1.963], [-3.846, 2.221, -1.963], [-11.539, 2.221, -1.963], [0.0, 2.221, -1.963], [-7.693, 2.221, -1.963], [-9.616, -1.11, -1.963], [-3.846, 0.0, -1.178], [0.0, 6.662, -1.178], [-1.923, 3.331, -1.178], [-9.616, 3.331, -1.178], [-11.539, 0.0, -1.178], [-5.77, 3.331, -1.178], [-7.693, 0.0, -1.178], [-3.846, 0.0, 1.178], [0.0, 6.662, 1.178], [-1.923, 3.331, 1.178], [-9.616, 3.331, 1.178], [-11.539, 0.0, 1.178], [-5.77, 3.331, 1.178], [-7.693, 0.0, 1.178], [-1.923, 1.11, 1.963], [-11.539, -2.221, 1.963], [0.0, 4.442, 1.963], [-7.693, 4.442, 1.963], [-9.616, 1.11, 1.963], [-3.846, 4.442, 1.963], [-5.77, 1.11, 1.963], [-1.923, 1.11, 4.318], [-11.539, -2.221, 4.318], [0.0, 4.442, 4.318], [-7.693, 4.442, 4.318], [-9.616, 1.11, 4.318], [-3.846, 4.442, 4.318], [-5.77, 1.11, 4.318], [0.0, 2.221, 5.104], [-9.616, -1.11, 5.104], [-11.539, 2.221, 5.104], [-5.77, -1.11, 5.104], [-7.693, 2.221, 5.104], [-1.923, 5.552, 5.104], [-3.846, 2.221, 5.104], [-4.714, 1.904, 7.252], [-7.328, 2.272, 7.401], [-5.565, -0.959, 7.411], [-9.346, -1.26, 7.425], [-13.271, -1.263, 7.496], [-1.975, 5.565, 7.478], [-11.532, 2.051, 7.511], [-11.329, -0.15, 8.25], [-0.022, 6.539, 8.254], [-7.422, 0.089, 8.273], [-5.687, 3.695, 8.556], [-3.755, 0.025, 8.515], [-8.101, 4.0, 8.834], [-2.131, 3.74, 8.944], [-10.092, 2.776, 9.189], [-3.916, 2.291, 9.474], [-0.932, 1.853, 9.715], [-9.215, -0.368, 9.755], [-12.33, 2.73, 10.269], [-6.099, 1.324, 10.455], [-1.721, 5.52, 10.69], [-0.056, 3.892, 10.538], [-12.305, -1.69, 10.778], [-11.133, 0.337, 10.706], [-8.572, 1.861, 10.77], [-7.218, -0.668, 10.774], [-4.392, -0.187, 10.844], [-6.068, 3.545, 10.885], [-9.942, -2.28, 10.95], [-3.718, 4.199, 11.092], [-2.527, 1.137, 11.244], [-0.399, 0.637, 12.715], [-1.656, 3.233, 12.7], [-9.061, -0.141, 12.812], [-10.316, 2.436, 12.829], [-7.98, 3.87, 12.856], [-4.279, 2.258, 12.835], [-12.799, 1.363, 12.906], [-6.776, 1.203, 13.008], [-5.572, 5.095, 13.051], [-2.918, -0.652, 13.163], [-11.464, -1.337, 13.164], [-3.544, 4.076, 14.799], [-2.329, 1.402, 14.75], [-1.093, 5.318, 14.825], [-6.069, 3.076, 14.836], [-4.836, 0.333, 14.844], [-8.542, 1.865, 14.854], [-7.325, -0.84, 14.89], [-10.937, 0.616, 14.843], [-9.706, -2.124, 14.858], [-13.412, -0.672, 14.767], [-12.152, 3.274, 14.775], [-4.147, 2.188, 16.715], [-2.897, -0.569, 16.73], [-1.699, 3.337, 16.754], [-6.687, 1.106, 16.73], [-5.398, 4.988, 16.688], [-9.174, -0.104, 16.774], [-7.941, 3.845, 16.738], [-11.585, -1.392, 16.76], [-10.408, 2.6, 16.755], [-0.493, 0.657, 16.723], [-12.788, 1.282, 16.757], [-3.58, 4.16, 18.632], [-2.321, 1.373, 18.682], [-1.098, 5.322, 18.697], [-6.073, 3.094, 18.53], [-4.782, 0.221, 18.585], [-8.582, 1.936, 18.639], [-7.297, -0.867, 18.594], [-10.965, 0.585, 18.668], [-9.738, -2.116, 18.687], [-13.339, -0.721, 18.737], [-12.123, 3.241, 18.712]]}, "structure_relaxed_in_r2scan": {"lattice_angstrom": [[0.0, 6.662, 0.0], [-13.463, -3.331, 0.0], [1.145, 2.738, 35.027]], "species": ["Nb", "Nb", "Nb", "Nb", "Nb", "Nb", "Nb", "Nb", "Nb", "Nb", "Nb", "Si", "Si", "Rh", "Rh", "Rh", "Rh", "Rh", "Rh", "Rh", "Rh", "Rh", "Si", "Rh", "Si", "Si", "Si", "Si", "Si", "Si", "Si", "Si", "Rh", "Si", "Rh", "Rh", "Si", "Si", "Si", "Si", "Si", "Si", "Si", "Si", "Si", "Si", "Si", "Si", "Si", "Si", "Si", "Si", "Si", "Si", "Si", "Si", "Si", "Si", "Si", "Si", "Si", "Si", "Si", "Si", "Si", "Si", "Si", "Si", "Si", "Si", "Si", "Si", "Si", "Si", "Si", "Si", "Si", "Si", "Si", "Si", "Si", "Si", "Si", "Si", "Si", "Si", "Si", "Si", "Si", "Si", "Si", "Si", "Si", "Si", "Si", "Si", "Si", "Si", "Si", "Si", "Si", "Si", "Si", "Si", "Si", "Si", "Si", "Si", "Si", "Si", "Si", "Si", "Si", "Si", "Si", "Si", "Si", "Si", "Rh", "Si", "Si", "Rh", "Rh", "Si", "Rh", "Si", "Rh", "Si", "Si", "Rh", "Rh", "Rh", "Rh", "Rh", "Rh", "Si", "Si", "Nb", "Nb", "Nb", "Nb", "Nb", "Nb", "Nb", "Nb", "Nb", "Nb", "Nb", "Rh", "Rh", "Rh", "Rh", "Rh", "Rh", "Rh", "Rh", "Rh", "Rh", "Rh", "Nb", "Nb", "Nb", "Nb", "Nb", "Nb", "Nb", "Nb", "Nb", "Nb", "Nb", "Rh", "Rh", "Rh", "Rh", "Rh", "Rh", "Rh", "Rh", "Rh", "Rh", "Rh"], "cartesian_positions_angstrom": [[-7.788, -1.488, -14.854], [-2.943, 0.64, -14.463], [-1.617, 4.543, -14.472], [-4.135, 3.291, -14.45], [-10.403, 3.895, -14.57], [-5.242, -0.63, -14.523], [-6.606, 2.196, -14.464], [-0.364, 1.764, -14.352], [-12.628, 2.413, -14.267], [-9.155, 1.169, -14.328], [-11.507, -0.16, -14.15], [-8.469, 3.578, -12.951], [-7.146, 0.007, -12.754], [-3.363, 5.11, -12.565], [-6.125, 4.249, -12.561], [-2.355, 2.507, -12.42], [-1.019, -0.038, -12.398], [-9.515, -0.982, -12.348], [-13.406, 0.782, -12.051], [-11.762, -2.448, -12.082], [-5.129, 1.581, -12.227], [-10.664, 1.64, -11.968], [-3.171, 0.503, -11.474], [-7.845, 1.967, -11.51], [-0.225, 1.892, -11.356], [-4.256, 3.471, -11.152], [-11.552, -0.325, -10.903], [-5.24, -0.58, -11.01], [-12.754, 2.605, -10.75], [-9.71, 3.636, -10.743], [-1.699, 3.82, -10.559], [-6.654, 3.523, -10.294], [-7.432, -0.894, -10.51], [-9.272, 0.527, -10.404], [-3.335, 5.332, -9.815], [-1.773, 1.278, -9.704], [-13.392, 3.236, -8.496], [-11.534, -0.108, -8.424], [-9.682, 3.351, -8.345], [-1.905, 3.368, -8.245], [-7.697, -0.093, -8.299], [-5.88, 3.299, -8.12], [-3.87, 0.083, -8.05], [-9.645, 1.08, -7.56], [-3.915, 4.404, -7.482], [-13.414, 1.086, -7.493], [-11.584, -2.267, -7.486], [-7.805, 4.415, -7.403], [-5.86, 1.084, -7.443], [-1.887, 1.038, -7.396], [-7.693, 4.442, -5.104], [-3.846, 4.442, -5.104], [-5.77, 1.11, -5.104], [0.0, 4.442, -5.104], [-1.923, 1.11, -5.104], [-9.616, 1.11, -5.104], [-11.539, -2.221, -5.104], [-5.77, -1.11, -4.318], [-1.923, 5.552, -4.318], [-3.846, 2.221, -4.318], [-11.539, 2.221, -4.318], [0.0, 2.221, -4.318], [-7.693, 2.221, -4.318], [-9.616, -1.11, -4.318], [-5.77, -1.11, -1.963], [-1.923, 5.552, -1.963], [-3.846, 2.221, -1.963], [-11.539, 2.221, -1.963], [0.0, 2.221, -1.963], [-7.693, 2.221, -1.963], [-9.616, -1.11, -1.963], [-3.846, 0.0, -1.178], [0.0, 6.662, -1.178], [-1.923, 3.331, -1.178], [-9.616, 3.331, -1.178], [-11.539, 0.0, -1.178], [-5.77, 3.331, -1.178], [-7.693, 0.0, -1.178], [-3.846, 0.0, 1.178], [0.0, 6.662, 1.178], [-1.923, 3.331, 1.178], [-9.616, 3.331, 1.178], [-11.539, 0.0, 1.178], [-5.77, 3.331, 1.178], [-7.693, 0.0, 1.178], [-1.923, 1.11, 1.963], [-11.539, -2.221, 1.963], [0.0, 4.442, 1.963], [-7.693, 4.442, 1.963], [-9.616, 1.11, 1.963], [-3.846, 4.442, 1.963], [-5.77, 1.11, 1.963], [-1.923, 1.11, 4.318], [-11.539, -2.221, 4.318], [0.0, 4.442, 4.318], [-7.693, 4.442, 4.318], [-9.616, 1.11, 4.318], [-3.846, 4.442, 4.318], [-5.77, 1.11, 4.318], [0.0, 2.221, 5.104], [-9.616, -1.11, 5.104], [-11.539, 2.221, 5.104], [-5.77, -1.11, 5.104], [-7.693, 2.221, 5.104], [-1.923, 5.552, 5.104], [-3.846, 2.221, 5.104], [-4.738, 1.966, 7.271], [-7.298, 2.288, 7.403], [-5.555, -0.97, 7.406], [-9.282, -1.205, 7.423], [-13.204, -1.319, 7.474], [-1.975, 5.549, 7.467], [-11.544, 2.047, 7.497], [-11.296, -0.14, 8.252], [-0.026, 6.514, 8.266], [-7.382, 0.103, 8.28], [-5.722, 3.737, 8.602], [-3.758, 0.056, 8.47], [-8.163, 3.966, 8.854], [-2.121, 3.763, 8.995], [-10.117, 2.714, 9.244], [-3.916, 2.268, 9.504], [-0.906, 1.842, 9.66], [-9.212, -0.445, 9.769], [-12.36, 2.723, 10.326], [-6.068, 1.295, 10.48], [-1.696, 5.486, 10.785], [-0.039, 3.87, 10.494], [-12.33, -1.693, 10.802], [-11.117, 0.318, 10.721], [-8.586, 1.838, 10.836], [-7.226, -0.678, 10.804], [-4.367, -0.235, 10.822], [-6.106, 3.514, 10.896], [-9.966, -2.327, 10.99], [-3.76, 4.182, 11.062], [-2.514, 1.081, 11.164], [-0.452, 0.625, 12.713], [-1.676, 3.174, 12.657], [-9.082, -0.165, 12.782], [-10.346, 2.411, 12.834], [-7.99, 3.861, 12.852], [-4.304, 2.186, 12.755], [-12.842, 1.388, 12.884], [-6.813, 1.17, 13.029], [-5.549, 5.059, 13.077], [-2.972, -0.717, 13.204], [-11.475, -1.331, 13.187], [-3.5, 3.895, 14.758], [-2.339, 1.356, 14.766], [-1.113, 5.267, 14.808], [-6.092, 3.06, 14.812], [-4.91, 0.427, 14.797], [-8.562, 1.86, 14.867], [-7.362, -0.83, 14.878], [-10.954, 0.626, 14.828], [-9.726, -2.124, 14.863], [-13.435, -0.679, 14.749], [-12.183, 3.254, 14.744], [-4.209, 2.172, 16.803], [-2.936, -0.603, 16.679], [-1.715, 3.315, 16.797], [-6.714, 1.101, 16.777], [-5.402, 4.981, 16.624], [-9.188, -0.092, 16.809], [-7.953, 3.848, 16.734], [-11.596, -1.399, 16.761], [-10.435, 2.592, 16.741], [-0.484, 0.606, 16.736], [-12.786, 1.258, 16.758], [-3.595, 4.116, 18.652], [-2.322, 1.329, 18.625], [-1.112, 5.293, 18.699], [-6.15, 3.193, 18.576], [-4.754, 0.106, 18.605], [-8.648, 1.983, 18.715], [-7.303, -0.899, 18.643], [-10.994, 0.596, 18.688], [-9.762, -2.116, 18.728], [-13.365, -0.717, 18.763], [-12.142, 3.233, 18.745]]}}, {"contact_face": "(111)", "contact_strains_percent": [6.2, 3.3], "area_angstrom2": 76.9, "formula": "Nb28Rh35Si84", "electron_barrier_eV": 0.5, "hole_barrier_eV": 0.62, "interface_energy_J_per_m2": -0.5, "rough_electron_barriers_at_the_semiconductors_upper_and_lower_faces_from_the_field_in_its_middle_eV": [0.4, 0.59], "depth_of_the_deepest_atom_whose_bonding_differs_from_the_bulks_angstrom": 4.0, "k_mesh": [4, 4, 1], "largest_force_eV_per_angstrom": 0.095, "relaxation_settled": true, "thickest_mixed_layer_angstrom": 2.7, "contact_atoms": 63, "contact_atoms_over_3.6_angstrom_from_the_semiconductors": 26, "structure_from_the_learned_potential": {"lattice_angstrom": [[-7.693, 0.0, 0.0], [1.923, -9.993, 0.0], [-1.011, -3.563, 33.716]], "species": ["Nb", "Nb", "Nb", "Nb", "Rh", "Rh", "Rh", "Rh", "Nb", "Nb", "Si", "Nb", "Si", "Rh", "Si", "Rh", "Si", "Rh", "Si", "Si", "Si", "Nb", "Rh", "Rh", "Si", "Si", "Si", "Si", "Si", "Si", "Si", "Si", "Si", "Si", "Si", "Si", "Si", "Si", "Si", "Si", "Si", "Si", "Si", "Si", "Si", "Si", "Si", "Si", "Si", "Si", "Si", "Si", "Si", "Si", "Si", "Si", "Si", "Si", "Si", "Si", "Si", "Si", "Si", "Si", "Si", "Si", "Si", "Si", "Si", "Si", "Si", "Si", "Si", "Si", "Si", "Si", "Si", "Si", "Si", "Si", "Si", "Si", "Si", "Si", "Si", "Si", "Si", "Si", "Si", "Si", "Si", "Si", "Rh", "Si", "Si", "Si", "Rh", "Si", "Rh", "Si", "Si", "Si", "Rh", "Rh", "Rh", "Si", "Nb", "Si", "Nb", "Nb", "Nb", "Rh", "Rh", "Rh", "Rh", "Nb", "Nb", "Nb", "Nb", "Rh", "Rh", "Rh", "Rh", "Nb", "Nb", "Nb", "Nb", "Rh", "Rh", "Rh", "Rh", "Nb", "Nb", "Nb", "Nb", "Rh", "Rh", "Rh", "Rh", "Nb", "Nb", "Nb", "Nb", "Rh", "Rh", "Rh", "Rh"], "cartesian_positions_angstrom": [[-6.165, -1.762, -13.747], [-0.766, -9.076, -13.657], [-1.963, -4.358, -13.579], [-5.148, -6.592, -13.162], [-2.49, -7.137, -12.934], [-5.756, -9.513, -12.953], [-6.821, -4.315, -12.711], [-3.467, -1.955, -12.669], [-0.835, -2.037, -12.295], [-3.047, -9.803, -12.203], [-4.462, -4.122, -12.112], [-0.39, -6.357, -11.427], [-6.178, -8.026, -11.168], [-0.248, -9.667, -11.178], [-3.22, -6.026, -11.018], [-5.672, -2.522, -10.764], [-6.975, -0.331, -10.733], [-2.46, -3.78, -10.642], [-0.038, -3.916, -10.54], [-1.943, -8.147, -10.567], [-3.393, -1.515, -10.256], [-5.682, -5.552, -10.058], [-4.2, -8.148, -9.933], [-0.79, -1.773, -9.653], [-0.027, -6.693, -8.571], [-5.708, -3.261, -8.412], [-1.998, -3.443, -8.268], [-7.644, 0.028, -8.259], [-3.667, -0.161, -8.221], [-3.814, -6.626, -8.164], [-3.718, -8.978, -7.527], [0.072, -8.833, -7.498], [-5.806, -5.534, -7.469], [-1.818, -5.608, -7.46], [0.066, -2.328, -7.434], [-3.817, -2.328, -7.365], [0.0, -2.221, -5.104], [0.0, -8.883, -5.104], [-3.846, -2.221, -5.104], [-3.846, -8.883, -5.104], [-5.77, -5.552, -5.104], [-1.923, -5.552, -5.104], [-5.77, -1.11, -4.318], [-5.77, -7.773, -4.318], [-1.923, -1.11, -4.318], [-1.923, -7.773, -4.318], [-3.846, -4.442, -4.318], [0.0, -4.442, -4.318], [-5.77, -1.11, -1.963], [-5.77, -7.773, -1.963], [-1.923, -1.11, -1.963], [-1.923, -7.773, -1.963], [-3.846, -4.442, -1.963], [0.0, -4.442, -1.963], [-3.846, 0.0, -1.178], [-3.846, -6.662, -1.178], [0.0, 0.0, -1.178], [0.0, -6.662, -1.178], [-1.923, -3.331, -1.178], [-5.77, -3.331, -1.178], [-3.846, 0.0, 1.178], [-3.846, -6.662, 1.178], [0.0, 0.0, 1.178], [0.0, -6.662, 1.178], [-1.923, -3.331, 1.178], [-5.77, -3.331, 1.178], [0.0, -8.883, 1.963], [-1.923, -5.552, 1.963], [-3.846, -8.883, 1.963], [-5.77, -5.552, 1.963], [0.0, -2.221, 1.963], [-3.846, -2.221, 1.963], [0.0, -8.883, 4.318], [-1.923, -5.552, 4.318], [-3.846, -8.883, 4.318], [-5.77, -5.552, 4.318], [0.0, -2.221, 4.318], [-3.846, -2.221, 4.318], [-5.77, -7.773, 5.104], [0.0, -4.442, 5.104], [-1.923, -7.773, 5.104], [-3.846, -4.442, 5.104], [-5.77, -1.11, 5.104], [-1.923, -1.11, 5.104], [-0.404, -4.502, 7.396], [-5.506, -1.487, 7.405], [-4.227, -4.061, 7.412], [-5.662, -7.563, 7.432], [-1.754, -1.216, 7.463], [-1.833, -7.942, 7.499], [-3.715, -0.184, 8.336], [-2.213, -3.419, 8.372], [0.29, -8.844, 8.513], [0.29, -6.358, 8.613], [-6.358, -3.52, 8.589], [-7.402, -0.64, 8.668], [-5.099, -5.66, 8.95], [-2.912, -6.719, 9.229], [-4.722, -8.418, 9.395], [-5.359, -0.249, 10.273], [-0.794, -7.666, 10.285], [-1.567, -2.161, 10.427], [-2.686, -4.57, 10.495], [-6.748, -2.245, 10.556], [-3.014, -0.104, 10.72], [-5.194, -4.141, 10.773], [0.154, -5.215, 11.174], [-5.686, -7.159, 11.219], [1.67, -9.874, 11.446], [-2.964, -7.819, 11.664], [-3.788, -2.46, 11.948], [-0.06, -7.945, 12.442], [-1.075, -3.117, 12.482], [-5.387, -0.465, 12.568], [-4.474, -5.568, 12.544], [-6.124, -3.31, 13.284], [-1.751, -5.727, 13.266], [-2.489, -0.584, 13.458], [-5.081, -8.267, 13.578], [-7.582, -1.027, 14.089], [-6.737, -5.961, 14.069], [-3.278, -3.507, 14.193], [-2.29, -8.47, 14.18], [-4.775, -1.249, 15.054], [-3.925, -6.234, 15.067], [-0.559, -3.808, 15.017], [0.382, -8.687, 15.169], [-2.064, -1.497, 15.872], [-1.235, -6.476, 15.857], [-5.524, -3.979, 15.826], [-4.506, -9.044, 15.928], [-7.035, -1.75, 16.594], [-6.193, -6.69, 16.712], [-2.83, -4.204, 16.688], [-1.756, -9.248, 16.794], [-4.3, -1.984, 17.577], [-3.416, -7.051, 17.623], [-0.084, -4.466, 17.52], [0.992, -9.532, 17.716], [-1.533, -2.099, 18.357], [-0.706, -7.236, 18.399], [-5.052, -4.742, 18.388], [-4.034, -9.785, 18.396], [-6.585, -2.511, 19.14], [-5.6, -7.545, 19.266], [-2.341, -4.928, 19.107], [-1.162, -9.982, 19.442]]}, "structure_relaxed_in_r2scan": {"lattice_angstrom": [[-7.693, 0.0, 0.0], [1.923, -9.993, 0.0], [-1.069, -3.621, 33.768]], "species": ["Nb", "Nb", "Nb", "Nb", "Rh", "Rh", "Rh", "Rh", "Nb", "Nb", "Si", "Nb", "Si", "Rh", "Si", "Rh", "Si", "Rh", "Si", "Si", "Si", "Nb", "Rh", "Rh", "Si", "Si", "Si", "Si", "Si", "Si", "Si", "Si", "Si", "Si", "Si", "Si", "Si", "Si", "Si", "Si", "Si", "Si", "Si", "Si", "Si", "Si", "Si", "Si", "Si", "Si", "Si", "Si", "Si", "Si", "Si", "Si", "Si", "Si", "Si", "Si", "Si", "Si", "Si", "Si", "Si", "Si", "Si", "Si", "Si", "Si", "Si", "Si", "Si", "Si", "Si", "Si", "Si", "Si", "Si", "Si", "Si", "Si", "Si", "Si", "Si", "Si", "Si", "Si", "Si", "Si", "Si", "Si", "Rh", "Si", "Si", "Si", "Rh", "Si", "Rh", "Si", "Si", "Si", "Rh", "Rh", "Rh", "Si", "Nb", "Si", "Nb", "Nb", "Nb", "Rh", "Rh", "Rh", "Rh", "Nb", "Nb", "Nb", "Nb", "Rh", "Rh", "Rh", "Rh", "Nb", "Nb", "Nb", "Nb", "Rh", "Rh", "Rh", "Rh", "Nb", "Nb", "Nb", "Nb", "Rh", "Rh", "Rh", "Rh", "Nb", "Nb", "Nb", "Nb", "Rh", "Rh", "Rh", "Rh"], "cartesian_positions_angstrom": [[-6.115, -1.746, -13.738], [-0.712, -9.093, -13.64], [-1.888, -4.315, -13.593], [-5.161, -6.556, -13.299], [-2.469, -7.107, -12.931], [-5.713, -9.546, -12.978], [-6.822, -4.284, -12.731], [-3.433, -1.909, -12.701], [-0.824, -2.034, -12.306], [-3.032, -9.77, -12.212], [-4.447, -4.082, -12.17], [-0.328, -6.391, -11.409], [-6.039, -7.998, -11.238], [-0.167, -9.619, -11.189], [-3.264, -6.043, -11.024], [-5.647, -2.509, -10.784], [-6.964, -0.33, -10.71], [-2.505, -3.76, -10.645], [-0.082, -3.915, -10.579], [-1.947, -8.152, -10.6], [-3.353, -1.464, -10.282], [-5.679, -5.532, -10.113], [-4.167, -8.15, -9.826], [-0.785, -1.793, -9.654], [-0.052, -6.698, -8.599], [-5.731, -3.244, -8.447], [-1.998, -3.439, -8.269], [-7.662, -0.002, -8.217], [-3.676, -0.203, -8.182], [-3.852, -6.615, -8.095], [-3.717, -9.008, -7.518], [0.054, -8.834, -7.498], [-5.843, -5.526, -7.477], [-1.83, -5.599, -7.472], [0.046, -2.334, -7.434], [-3.834, -2.369, -7.359], [0.0, -2.221, -5.104], [0.0, -8.883, -5.104], [-3.846, -2.221, -5.104], [-3.846, -8.883, -5.104], [-5.77, -5.552, -5.104], [-1.923, -5.552, -5.104], [-5.77, -1.11, -4.318], [-5.77, -7.773, -4.318], [-1.923, -1.11, -4.318], [-1.923, -7.773, -4.318], [-3.846, -4.442, -4.318], [0.0, -4.442, -4.318], [-5.77, -1.11, -1.963], [-5.77, -7.773, -1.963], [-1.923, -1.11, -1.963], [-1.923, -7.773, -1.963], [-3.846, -4.442, -1.963], [0.0, -4.442, -1.963], [-3.846, 0.0, -1.178], [-3.846, -6.662, -1.178], [0.0, 0.0, -1.178], [0.0, -6.662, -1.178], [-1.923, -3.331, -1.178], [-5.77, -3.331, -1.178], [-3.846, 0.0, 1.178], [-3.846, -6.662, 1.178], [0.0, 0.0, 1.178], [0.0, -6.662, 1.178], [-1.923, -3.331, 1.178], [-5.77, -3.331, 1.178], [0.0, -8.883, 1.963], [-1.923, -5.552, 1.963], [-3.846, -8.883, 1.963], [-5.77, -5.552, 1.963], [0.0, -2.221, 1.963], [-3.846, -2.221, 1.963], [0.0, -8.883, 4.318], [-1.923, -5.552, 4.318], [-3.846, -8.883, 4.318], [-5.77, -5.552, 4.318], [0.0, -2.221, 4.318], [-3.846, -2.221, 4.318], [-5.77, -7.773, 5.104], [0.0, -4.442, 5.104], [-1.923, -7.773, 5.104], [-3.846, -4.442, 5.104], [-5.77, -1.11, 5.104], [-1.923, -1.11, 5.104], [-0.288, -4.424, 7.417], [-5.655, -1.229, 7.436], [-4.093, -4.251, 7.435], [-5.702, -7.622, 7.448], [-1.836, -1.185, 7.456], [-1.821, -7.91, 7.481], [-3.756, -0.136, 8.352], [-2.158, -3.41, 8.374], [0.207, -8.759, 8.574], [0.274, -6.323, 8.641], [-6.171, -3.366, 8.473], [-7.546, -0.572, 8.729], [-5.121, -5.687, 8.948], [-2.985, -6.726, 9.184], [-4.81, -8.401, 9.466], [-5.427, -0.271, 10.304], [-0.859, -7.565, 10.341], [-1.62, -2.164, 10.439], [-2.671, -4.635, 10.527], [-6.786, -2.252, 10.518], [-3.102, -0.06, 10.728], [-5.245, -4.135, 10.724], [0.192, -5.221, 11.272], [-5.74, -7.182, 11.311], [1.607, -9.915, 11.487], [-3.047, -7.867, 11.67], [-3.858, -2.484, 11.92], [-0.12, -7.976, 12.458], [-1.106, -3.084, 12.487], [-5.43, -0.467, 12.597], [-4.498, -5.539, 12.517], [-6.152, -3.299, 13.248], [-1.772, -5.704, 13.211], [-2.586, -0.674, 13.431], [-5.068, -8.301, 13.604], [-7.63, -1.043, 14.138], [-6.742, -5.99, 14.022], [-3.275, -3.517, 14.206], [-2.31, -8.501, 14.198], [-4.818, -1.268, 15.065], [-3.927, -6.241, 15.028], [-0.51, -3.857, 15.008], [0.365, -8.743, 15.131], [-2.089, -1.541, 15.903], [-1.214, -6.521, 15.851], [-5.529, -3.99, 15.841], [-4.51, -9.079, 15.963], [-7.036, -1.764, 16.645], [-6.188, -6.732, 16.674], [-2.848, -4.266, 16.695], [-1.757, -9.258, 16.817], [-4.339, -2.026, 17.603], [-3.429, -7.071, 17.62], [-0.1, -4.496, 17.536], [0.988, -9.555, 17.713], [-1.613, -2.131, 18.404], [-0.678, -7.273, 18.418], [-5.08, -4.8, 18.425], [-4.004, -9.753, 18.455], [-6.629, -2.534, 19.184], [-5.637, -7.531, 19.276], [-2.343, -5.015, 19.135], [-1.182, -10.031, 19.467]]}}], "notes_on_the_results": {"notes": ["in all of its cells the two crystals have mixed, so the interface isn't abrupt: the barrier there is that of the mixed layer found, and not of the contact's own crystal and face, and the interface energy includes the heat of that reaction, as far as this thin cell and short search let it go", "the search could add or remove atoms at the chemical potentials given, as if from a reservoir, and the interface energy includes what that gained; had the two crystals been their only source, with pure elements left over, the same cells would give −0.04 J/m², or less if those elements reacted in turn"]}, "run_times": ["structure search with the learned potential PET-MAD, 6 runs (147 to 197 atoms): 649 to 1,206 s each on 16 vCPUs (AMD EPYC, Intel Xeon).", "r²SCAN relaxation in our DFT code, 3 runs (147 to 181 atoms): 192 to 323 s each on 16 vCPUs (AMD EPYC, Intel Xeon).", "r²SCAN single point in our DFT code (165 atoms): 945 s on 16 vCPUs (AMD EPYC).", "r²SCAN single point in our DFT code, 2 runs (147 to 181 atoms): 214 to 215 s each on 16 vCPUs (AMD EPYC, Intel Xeon)."]}